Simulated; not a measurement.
{"formula": "Ba4SrO5", "space_group": "I4/m", "property": "point defect", "of": {"defect": "interstitial H"}, "method": {"name": "DD-RSH-CAM supercell at one k-point, with the atoms held where r²SCAN left them after a search in PBEsol, and corrected for its size", "program": "VASP 6.6.1, with our DFT code for the band gap and the permittivities, and pydefect 0.10.1 for the correction", "known_error": "Hydrogen's levels were 0.13 eV from measured ones on average in eight semiconductors, though in wide gaps it came out deep where a shallow state is also seen."}, "notes": ["Charges from +1 to −1 were calculated, in a supercell of 50 atoms whose images lie 10.2 Å apart. There, at one mean-value k-point, away from Γ, VASP relaxed twelve defect structures with PBEsol, and then, with r²SCAN, the best at each charge that the defect held. A relaxation stops, often at its first step in the second functional, once it is predicted to gain under 4 meV more in the first or 8 meV in the second, and that gain is counted. One that runs out of steps may have up to 50 meV left. The size correction (after Kumagai and Oba) uses a static permittivity of 44 to 67 by axis.", "Only its likeliest places were calculated, so a lower one may have been missed. Only the nearest neighbours are listed, so longer bonds may be left out.", "In our tests on nine oxides of Zn, Cd or main-group metals, DD-RSH-CAM's gap was always wider than the measured one, by 0.7 eV on average. So this gap may be too wide, and levels may lie nearer one edge or both than is given.", "The remaining notes are on the crystal's structure and ground state.", "The gap in r²SCAN is typically 20 to 30% too narrow, by our tests."], "values": {"host_band_gap_eV": 4.8, "stable_charges": [1, -1], "transition_levels": [{"charges": "+1/-1", "above_valence_band_eV": 3.8, "below_conduction_band_eV": 1.0}]}, "structure": {"cell": {"a": 8.648, "c": 5.472}, "sites": [["Ba", "8h", 0.2024, 0.3985, 0], ["Sr", "2a", 0, 0, 0], ["O", "2b", 0, 0, 0.5], ["O", "8h", 0.0953, 0.7137, 0]], "relaxed_in": "r²SCAN", "starting_structure": "a calculated one from the Alexandria database"}, "ground_state": {"method": "r²SCAN", "program": "our DFT code", "energy_above_hull_meV_per_atom": 15, "magnetic_order": "none"}, "notes_on_the_results": {"notes": ["VASP then ran DD-RSH-CAM on three of the defect's structures and on the perfect cell, with the atoms held. Those are the states that were stable in r²SCAN or might become so, and the hybrid hasn't tested any other charge. The valence-band top is the perfect cell's highest level, moved by r²SCAN's step from its k-point to the true top, and the gap of 4.8 eV is DD-RSH-CAM's by our DFT code. DD-RSH-CAM's share of exact exchange falls from 100% at short range to 26% at long range, which is the inverse of the crystal's electronic permittivity, and is half way between at 0.4 Å.", "As the Fermi level rises through the gap, the defect's charge goes from +1 to −1. (+1/−1) lies 3.80 eV above the valence-band top and 1.00 eV below the conduction-band bottom. It takes more than one electron at once (negative U), and there the charge 0 lies 1.00 eV higher by a hydrogen-like estimate.", "Counting from the valence-band top, the study from r²SCAN's energies, in HSE06's gap of 3.5 eV, has (+1/−1) at 2.71 eV. That puts (+1/−1) 0.78 eV below HSE06's conduction-band bottom.", "At a charge of +1, it has 1 O at 0.96 Å. At a charge of −1, it has 4 Ba at 2.36 Å and 4 O at 2.68 Å."]}, "run_times": {"this_property": ["Our DFT code, r²SCAN DFPT permittivity and Born charges with their ground state (10 atoms, 96 k-points, further k-points of its own for the field's response): 9 s on 16 vCPUs (AMD EPYC).", "Our DFT code, RPA@r²SCAN dielectric matrix at one q-point with its ground state (10 atoms, 3 k-points, 854 empty bands, 150 eV screening cutoff): 15 s on 16 vCPUs (AMD EPYC).", "Our DFT code, DD-RSH-CAM single point (10 atoms, 45 k-points): 50 s on 16 vCPUs (AMD EPYC).", "Our DFT code, DD-RSH-CAM's screened stand-in single point with band energies (10 atoms, 45 k-points, bands at 2 k-points): 54 s on 16 vCPUs (AMD EPYC).", "Our DFT code, r²SCAN single point (10 atoms, 45 k-points): 5 s on 4 vCPUs (AMD EPYC).", "Our DFT code, HSE06 single point with band energies (10 atoms, 45 k-points, bands at 2 k-points): 31 s on 16 vCPUs (AMD EPYC).", "Our DFT code, r²SCAN single point with band energies (10 atoms, 6×6×6 k-mesh, bands at 4 k-points): 8 s on 4 vCPUs (AMD EPYC).", "Our DFT code, r²SCAN DFPT Γ-point phonons, permittivity and Born charges with their ground state (10 atoms, 96 k-points, further k-points of its own for the field's response): 28 s on 16 vCPUs (AMD EPYC).", "pydefect, finite-size charge corrections, 17 runs: 2 to 3 s each on 4 vCPUs (AMD EPYC), summing to 47 s.", "Its runs, timed or not, include those on the perfect crystal, and the semilocal search for the defect's structures."]}}